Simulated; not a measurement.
{"formula": "Rb2ZrAs2S6", "space_group": "P-3", "property": "relaxed structure and formation energy", "method": {"name": "r²SCAN+rVV10", "program": "dft"}, "notes": ["A learned potential took the relaxation's first steps, and DFT finished it. No distortion of lower symmetry was looked for, except any that an order of spins or orbitals brings, so the crystal may be unstable against one.", "The hull is built from a list of measured and predicted phases of these elements, in the same method. Most of those were relaxed by a learned potential and then loosely by DFT, which in a few left the potential's cell as it was.", "In our tests the cohesive energies of 22 transition metals missed by 0.4 eV per atom on average, and a compound carries its elements' errors in proportion.", "Our list of phases has no other structure of this formula, so none was compared.", "The gap in r²SCAN+rVV10 is typically 20 to 30% too narrow, by our tests."], "structure": {"cell": {"a": 6.787, "c": 7.41}, "sites": [["Rb", "2d", "1/3", "2/3", 0.4084], ["Zr", "1a", 0, 0, 0], ["As", "2d", "1/3", "2/3", 0.9351], ["S", "6g", 0.1088, 0.3377, 0.7852]], "relaxed_in": "r²SCAN+rVV10", "before_relaxation": {"source": "a guess, made by putting other elements into another crystal's structure, and relaxing or resizing it with learned potentials", "space_group": "P-3", "cell": {"a": 6.842, "c": 7.522}, "sites": [["Rb", "2d", "1/3", "2/3", 0.4023], ["Zr", "1a", 0, 0, 0], ["As", "2d", "1/3", "2/3", 0.9336], ["S", "6g", 0.1155, 0.3382, 0.7873]]}}, "values": {"formation_energy_eV_per_atom": -1.08, "energy_above_hull_meV_per_atom": 0, "cohesive_energy_eV_per_atom": 4.01, "band_gap_eV": 1.92, "gap_is_direct": false, "least_direct_gap_eV": 1.96, "density_g_per_cm3": 3.4, "volume_Å3_per_atom": 26.87, "magnetic_order": "none", "dimensions_of_bonding": 3, "is_polar": false, "nearest_neighbours_Å": {"As–S": 2.27, "Zr–S": 2.58, "Rb–S": 3.31}, "neighbours": {"Rb": "9 S (3 at 3.31, 3 at 3.42 and 3 at 4.06 Å) and 2 As at 3.51 and 3.90 Å [3 more As at 4.67 Å]", "Zr": "6 S at 2.58 Å [ZrS₆ octahedron, angles 86 to 94°]", "As": "3 S at 2.27 Å and 1 Rb at 3.51 Å", "S": "1 As at 2.27 Å, 1 Zr at 2.58 Å (As–S–Zr 109°) and 3 Rb (1 at 3.31, 1 at 3.42 and 1 at 4.06 Å)"}, "lowest_mixture_of_other_formulas": [{"formula": "RbAsS2", "space_group": "Cc", "share_of_atoms": 0.727, "formation_energy_eV_per_atom": -0.781, "structure_is_by_analogy": true}, {"formula": "ZrS2", "space_group": "P-3m1", "share_of_atoms": 0.273, "formation_energy_eV_per_atom": -1.796, "structure_is_from": "the Materials Project"}], "energy_above_that_mixture_meV_per_atom": -22}, "notes_on_the_results": {"notes": ["Through its 6 S, Zr shares corners with 6 As. Through its 3 S, As shares corners with 3 Zr. That count leaves out Rb.", "The formation energy is relative to bcc Rb, ω-Zr (lower in r²SCAN+rVV10 than its usual form), grey As and orthorhombic S₈.", "The relaxed crystal is itself among the listed phases, one built by analogy with a form of Rb₂SnAs₂S₆.", "No moments survive from a start with parallel spins.", "The band gap is indirect, from Γ to a point near k = (0.22, 0, 0.02). At their nearest, the two edges' k-points lie 0.24 Å⁻¹ apart. The least direct gap lies at Γ. Here k is in the reciprocal axes of the conventional cell."], "on_the_method": {"known_error": "On compounds with a large volume per atom in our tests, it missed measured formation enthalpies by 0.06 eV per atom and volumes by 1.7% on average. Its competing phases and elements may have used any of our builds. Put on one zero, their energies agreed within 0.13 meV per atom in nine of ten, but about one magnetic run in fifty ended in another state."}}, "run_times": {"relaxation_and_ground_state": ["The learned potential PET-MAD, first guess at the structure, which DFT may not use (11 atoms): 11 s on 4 vCPUs (AMD EPYC).", "r²SCAN+rVV10 single point, 2 runs (11 atoms): 11 s (36 k-points, spin-polarised) and 48 s (150 k-points) on 4 vCPUs (Intel Xeon).", "r²SCAN+rVV10 relaxation (11 atoms, 36 k-points, 6 steps): 10 s on 16 vCPUs (AMD EPYC).", "r²SCAN+rVV10 single point with band energies, 2 runs (11 atoms, 36 k-points): 6 s (bands at 49 k-points) and 7 s (bands at 47 k-points) on 16 vCPUs (AMD EPYC).", "r²SCAN+rVV10 single point with band energies (11 atoms, 36 k-points, bands at 15 k-points): 8 s on 4 vCPUs (Intel Xeon).", "Together these used 11 vCPU-minutes."]}}